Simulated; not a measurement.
{"formula": "FeSiO3", "space_group": "Pbca", "property": "a calculation that gave no result", "of": "relaxed structure and ground state", "method": {"name": "AM05", "program": "VASP 6.6.1", "in_general": "The crystal is relaxed with density functional theory in VASP, a plane-wave PAW code, using AM05, a GGA functional, with spin. DFT starts from a learned potential's guess (PET-MAD or PET-OMat) where that lies near the starting structure, and from the starting structure too where the guess goes far. A few collinear magnetic orders are tried wherever a moment survives, and the relaxation keeps the starting symmetry unless such an order lowers it. All this is at 0 K, for perfectly ordered crystals, without zero-point energy, spin–orbit coupling, a Hubbard U or long-range dispersion forces. VASP gives the energies, forces and stresses, and our own optimiser moves the atoms and the cell, with the stress corrected for the finite cutoff."}, "notes": ["Its times may leave out other runs that it had begun."], "structure": {"relaxed_in": null, "starting_structure": "a measured one from the Crystallography Open Database", "before_relaxation": {"space_group": "Pbca", "cell": {"a": 5.239, "b": 18.417, "c": 9.073}, "sites": [["Fe", "8c", 0.1259, 0.1242, 0.1539], ["Fe", "8c", 0.1338, 0.1223, 0.5145], ["Si", "8c", 0.0486, 0.7276, 0.661], ["Si", "8c", 0.211, 0.0268, 0.8346], ["O", "8c", 0.039, 0.6847, 0.166], ["O", "8c", 0.06, 0.6881, 0.5039], ["O", "8c", 0.084, 0.5523, 0.7027], ["O", "8c", 0.182, 0.1977, 0.736], ["O", "8c", 0.193, 0.567, 0.9804], ["O", "8c", 0.215, 0.5611, 0.3374]]}}, "notes_on_the_results": {"notes": ["It was stopped before it finished."]}, "run_times": {"this_calculation": ["The learned potential PET-OMat, first guess at the structure, which DFT may not use (80 atoms): 17 s on 4 vCPUs (AMD EPYC).", "VASP, AM05 single point (80 atoms, 6 k-points, spin-polarised, light settings): 13 min on 32 vCPUs (Intel Xeon).", "The learned potential PET-OMat, finite-difference Hessian to precondition DFT's relaxation (80 atoms): 27 s on 4 vCPUs (AMD EPYC).", "VASP, AM05 relaxation, unfinished (80 atoms, 24 k-points, spin-polarised): 10 h on 32 vCPUs (Intel Xeon).", "Together these used 327 vCPU-hours."]}}